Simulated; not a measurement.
{"formula": "Sr(N3)Br", "space_group": "P2_1/m", "property": "relaxed structure and formation energy", "method": {"name": "r²SCAN", "program": "dft", "known_error": "On compounds other than oxides and halides in our tests, it missed measured formation enthalpies by 0.06 eV per atom and volumes by 1.6% on average. Its competing phases and elements may have used any of our builds. Put on one zero, their energies agreed within 0.13 meV per atom in nine of ten, but about one magnetic run in fifty ended in another state."}, "notes": ["A learned potential took the relaxation's first steps, and DFT finished it. No distortion of lower symmetry was looked for, except any that an order of spins or orbitals brings, so the crystal may be unstable against one.", "The hull is built from a list of measured and predicted phases of these elements, in the same method. Most of those were relaxed by a learned potential and then loosely by DFT, which in a few left the potential's cell as it was.", "A label such as N1 counts that element's sites, in the structure's order.", "Our list of phases has no other structure of this formula, so none was compared.", "r²SCAN makes azides too stable beside N₂. In our tests without dispersion, 11 metal azides all came out below their measured formation enthalpies (Gray and Waddington, 1956, Proc. R. Soc. Lond. A 235, 106), by 0.5 to 1.1 eV for each N₃ group. So an azide can seem stable though the real one would release energy by giving off N₂.", "The gap in r²SCAN is typically 20 to 30% too narrow, by our tests."], "values": {"formation_energy_eV_per_atom": -0.885, "energy_above_hull_meV_per_atom": 43, "cohesive_energy_eV_per_atom": 4.38, "band_gap_eV": 4.4, "gap_is_direct": false, "least_direct_gap_eV": 4.42, "density_g_per_cm3": 3.81, "volume_Å3_per_atom": 18.26, "magnetic_order": "none", "dimensions_of_bonding": 3, "is_polar": false, "nearest_neighbours_Å": {"N–N": 1.16, "Sr–N": 2.8, "Sr–Br": 3.11}, "neighbours": {"Sr": "5 N (1 at 2.80, 2 at 2.84 and 2 at 2.86 Å) and 4 Br (1 at 3.11, 1 at 3.16 and 2 at 3.17 Å) [1 more N at 3.25 Å]", "N1": "1 N at 1.18 Å and 3 Sr (1 at 2.80 and 2 at 2.86 Å)", "N2": "2 N at 1.16 and 1.18 Å (180° apart)", "N3": "1 N at 1.16 Å and 2 Sr at 2.84 Å", "Br": "4 Sr (1 at 3.11, 1 at 3.16 and 2 at 3.17 Å)"}, "lowest_mixture_of_other_formulas": [{"formula": "N2", "space_group": "Pa-3", "share_of_atoms": 0.4, "formation_energy_eV_per_atom": -0.016, "structure_is_from": "the Materials Project"}, {"formula": "SrBr2", "space_group": "Pnma", "share_of_atoms": 0.3, "formation_energy_eV_per_atom": -2.42, "structure_is_from": "the Materials Project"}, {"formula": "SrN2", "space_group": "I4/mmm", "share_of_atoms": 0.3, "formation_energy_eV_per_atom": -0.654, "structure_is_from": "the Materials Project"}], "energy_above_that_mixture_meV_per_atom": 43}, "structure": {"cell": {"a": 5.516, "b": 4.333, "c": 7.783, "beta": 100.91}, "sites": [["Sr", "2e", 0.1798, 0.25, 0.2507], ["N", "2e", 0.1368, 0.25, 0.8863], ["N", "2e", 0.3464, 0.25, 0.8719], ["N", "2e", 0.553, 0.25, 0.8587], ["Br", "2e", 0.7363, 0.25, 0.4456]], "relaxed_in": "r²SCAN", "before_relaxation": {"source": "a calculated one, made by putting other elements into a structure from the Materials Project or the Crystallography Open Database and relaxing it with the learned potential PET-OMat", "space_group": "P2_1/m", "cell": {"a": 5.547, "b": 4.445, "c": 7.808, "beta": 101.56}, "sites": [["Sr", "2e", 0.1791, 0.25, 0.252], ["N", "2e", 0.1373, 0.25, 0.8871], ["N", "2e", 0.3463, 0.25, 0.8692], ["N", "2e", 0.553, 0.25, 0.8542], ["Br", "2e", 0.7376, 0.25, 0.4492]]}}, "notes_on_the_results": {"notes": ["Through its 5 N and 4 Br, Sr shares faces with 2 Sr, edges with 6 Sr, and corners with 2 Sr.", "The formation energy is relative to fcc Sr (ferromagnetic in r²SCAN, unlike the real metal; the moments lower that metal by about 8 meV per Sr atom), N₂ molecules and solid Br₂.", "No moments survive from a start with parallel spins.", "The band gap is indirect, from Γ to the zone-boundary point k = (0, 0, 0.5). The least direct gap lies at the zone-boundary point k = (0, 0, 0.5). Here k is in the reciprocal axes of the conventional cell."]}, "run_times": {"relaxation_and_ground_state": ["r²SCAN single point, 2 runs (10 atoms): 12 s (60 k-points, spin-polarised) and 13 s (210 k-points) on 4 vCPUs (Intel Xeon).", "r²SCAN relaxation (10 atoms, 60 k-points, 7 steps): 13 s on 4 vCPUs (Intel Xeon).", "r²SCAN single point with band energies (10 atoms, 60 k-points, bands at 111 k-points): 4 s on 16 vCPUs (AMD EPYC).", "r²SCAN single point with band energies, 2 runs (10 atoms, 60 k-points): 7 s (bands at 21 k-points) and 8 s (bands at 10 k-points) on 4 vCPUs (Intel Xeon).", "Together these used 4.6 vCPU-minutes."]}}